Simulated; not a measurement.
{"formula": "MnPd2Au6", "space_group": "C2/m", "property": "electric field gradients and quadrupole couplings", "method": {"name": "r²SCAN", "program": "our DFT code", "known_error": "These runs use our DFT code's usual PAW data, as the ground state did."}, "notes": ["The gradients are for atoms at rest. Vzz is the tensor's principal value of largest size. A coupling is the size of eQVzz/h, for the isotope's tabulated quadrupole moment Q (Stone, IAEA, INDC(NDS)-0833, 2021). A site's number counts its element's sites in the structure's order.", "Spin–orbit coupling is left out, which can move the gradients at and beside Au. In our tests it moved some heavy elements' by next to nothing, and Bi's in Bi₂Se₃ by over half.", "The gradients are those of the magnetic state, whose order, uneven filling of the orbitals or slight distortion can give a site a gradient or an asymmetry that the structure's symmetry forbids. Where it makes a site's atoms differ, the largest is given. An NQR line leaves out the hyperfine field of that order, which would split it.", "The remaining notes are on the crystal's structure and ground state.", "r²SCAN can give a metal moments that are too large, or that the real one lacks, and can choose the wrong order."], "caution": "Some of these results are doubtful; see the notes after them.", "structure": {"cell": {"a": 12.251, "b": 3.989, "c": 6.46, "beta": 108.32}, "sites": [["Mn", "2a", 0, 0, 0], ["Pd", "4i", 0.4463, 0, 0.6725], ["Au", "4i", 0.1081, 0, 0.6679], ["Au", "4i", 0.2206, 0, 0.3331], ["Au", "4i", 0.3392, 0, 0.9982]], "relaxed_in": "r²SCAN", "starting_structure": "a calculated one from the Alexandria database"}, "values": {"sites": {"Mn": {"Vzz_1e21_V_per_m2": -0.74, "asymmetry": 0.88, "isotope": "55Mn", "quadrupole_coupling_size_MHz": 5.89, "highest_NQR_line_MHz": 1.59}, "Pd": {"Vzz_1e21_V_per_m2": -2.7, "asymmetry": 0.08, "isotope": "105Pd", "quadrupole_coupling_size_MHz": 43.1, "highest_NQR_line_MHz": 12.9}, "Au1": {"Vzz_1e21_V_per_m2": 3.53, "asymmetry": 0.69, "Vzz_axis": "along its bonds to Au and Mn", "isotope": "197Au", "quadrupole_coupling_size_MHz": 46.6, "highest_NQR_line_MHz": 25.1}, "Au2": {"Vzz_1e21_V_per_m2": -3.11, "asymmetry": 0.65, "Vzz_axis": "along b", "isotope": "197Au", "quadrupole_coupling_size_MHz": 41.1, "highest_NQR_line_MHz": 22.0}, "Au3": {"Vzz_1e21_V_per_m2": -7.9, "asymmetry": 0.24, "Vzz_axis": "at 89° to its shortest bond (to Mn)", "isotope": "197Au", "quadrupole_coupling_size_MHz": 104, "highest_NQR_line_MHz": 52.7}}}, "ground_state": {"method": "r²SCAN", "program": "our DFT code", "energy_above_hull_meV_per_atom": 7, "magnetic_order": "antiferromagnetic"}, "notes_on_the_results": {"notes": ["At Au1, a coarser mesh of k-points changes the gradient by 6%.", "At Au2, a coarser mesh of k-points changes the gradient by 9%.", "By Löwdin's projections in our DFT code, Au1's d orbitals hold 9.75 electrons, and dxy + dx²−y² − (dxz + dyz)/2 − dz² is +0.01, with z along the axis of Vzz; Au2's d orbitals hold 9.75 electrons, and dxy + dx²−y² − (dxz + dyz)/2 − dz² is 0.00, with z along the axis of Vzz; Au3's d orbitals hold 9.76 electrons, and dxy + dx²−y² − (dxz + dyz)/2 − dz² is 0.00, with z along the axis of Vzz. These counts move charge from anions to cations, so they compare only between sites with like neighbours, and to about 0.03 electron. A positive imbalance makes Vzz more positive, but uneven p orbitals, which aren't counted, often outweigh it.", "The gradient at Pd is what is left of large parts that cancel. In our repeats of gradients over 0.3 × 10²¹ V/m² that passed our other checks, our DFT code's and VASP's sizes differed by over a quarter at 3 of 36 sites of Pd.", "The gradient at Au1, Au2 and Au3 is less sure than the known error says. Those of linear gold(I) were 11 to 38% too small, and those of square-planar gold(III) up to 1.9 mm/s off, most of all where the measured one is near zero.", "At Mn and Pd, a coarser mesh of k-points may change the gradient by up to a quarter, or by 0.04 × 10²¹ V/m² where it is small.", "Where the asymmetry is near 1, Vzz's sign and axis say little."]}, "run_times": {"this_property": ["Our DFT code, r²SCAN single point with electric field gradients (18 atoms, 735 k-points, spin-polarised): 3.9 min on 16 vCPUs (Intel Xeon).", "Our DFT code, r²SCAN single point with electric field gradients on a coarser k-mesh as a check (18 atoms, 320 k-points, spin-polarised): 2.5 min on 16 vCPUs (Intel Xeon).", "Our DFT code, r²SCAN single point (18 atoms, 320 k-points, spin-polarised): 85 s on 16 vCPUs (Intel Xeon).", "Together these used 2.1 vCPU-hours."]}}